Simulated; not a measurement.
{"series": "Permittivity and gap: anatase TiO₂ with n times 1 La for Ti and 1 V for Ti, in the lowest arrangement found, stress-free", "what_changes": "the share", "about": "These values are gathered from the members' own records, and the series may have further members that aren't given here. A pair of members is compared in the methods that have both. The methods disagree on it if two put it in opposite orders, each by more than any stated margin, and it's otherwise too close to tell if one is within that margin. Signs are counted likewise. A percentage is null where the mean size is within the margin. Agreement between methods doesn't show that they're right.", "quantities": [{"quantity": "1000 over the mean static permittivity", "methods_and_checks": [{"for": ["n = 0"], "about": "DFT in VASP at 0 K, in small ordered cells, from structures that the learned potential PET-MAD proposed. Each functional has its own relaxations. A ferroelectric cell's permittivity is that of one frozen domain. So a dopant or strain that makes it more polar can lower it here, and yet raise it at room temperature, by bringing the Curie point nearer. No such permittivity has a check against measurements. Of the checks against measurements that bear on such cells, r²SCAN+rVV10 passed 1 and missed 2, as the members' records say."}, {"for": ["n = 1 in 16 formula units, Ti₁₄LaVO₃₂", "n = 1 in 8 formula units, Ti₆LaVO₁₆"], "about": "DFT in VASP at 0 K, in small ordered cells, from structures that the learned potential PET-MAD proposed. Each functional has its own relaxations. A ferroelectric cell's permittivity is that of one frozen domain. So a dopant or strain that makes it more polar can lower it here, and yet raise it at room temperature, by bringing the Curie point nearer. No such permittivity has a check against measurements. Of the checks against measurements that bear on such cells, r²SCAN+rVV10 passed 1 and missed 3, as the members' records say. It missed the check of changes with doping and alloying. A doped cell is one arrangement in one shape of cell, either of which can decide the sign of a change."}], "members": [{"member": "n = 0", "r²SCAN+rVV10": 21.0, "PBEsol": 19.3, "LDA": 22.4}, {"member": "n = 1 in 16 formula units, Ti₁₄LaVO₃₂", "note": "By formal charges, its ions' shifts give a polarisation in µC/cm² of 8 in r²SCAN+rVV10, 7.5 in PBEsol and 8.5 in the LDA. Its own record lists a doubt.", "r²SCAN+rVV10": 23.2, "PBEsol": 22.2, "LDA": 16.3}, {"member": "n = 1 in 8 formula units, Ti₆LaVO₁₆", "note": "As the cell repeats, its added La and V atoms form endless sheets of sites under 4 Å apart. By formal charges, its ions' shifts give a polarisation in µC/cm² of 9.4 in r²SCAN+rVV10, 8.3 in PBEsol and 8.3 in the LDA. Its own record lists a doubt.", "r²SCAN+rVV10": 17.4, "PBEsol": 7.9, "LDA": 22.9}], "agreement": {"margin": 0.4, "all methods": {"on_each_member's_sign": {"agree": 3, "disagree": 0}, "on_each_pair's_order": {"agree": 0, "disagree": 3}}, "PBEsol against r²SCAN+rVV10": {"on_each_member's_sign": {"agree": 3, "disagree": 0}, "on_each_pair's_order": {"agree": 3, "disagree": 0}, "mean_difference": -4.07, "mean_absolute_difference_as_percent_of_the_mean_size": 19.8, "mean_absolute_difference_in_changes_between_members_as_percent_of_their_mean_size": 146.6}, "LDA against r²SCAN+rVV10": {"on_each_member's_sign": {"agree": 3, "disagree": 0}, "on_each_pair's_order": {"agree": 0, "disagree": 3}, "mean_difference": 0.0, "mean_absolute_difference_as_percent_of_the_mean_size": 22.4, "mean_absolute_difference_in_changes_between_members_as_percent_of_their_mean_size": 213.8}}}, {"quantity": "the permittivity between fields of ±1 MV/cm along the most polarisable axis", "methods_and_checks": [{"for": ["n = 0"], "about": "DFT in VASP at 0 K, in small ordered cells, from structures that the learned potential PET-MAD proposed. Each functional has its own relaxations. Of the checks against measurements that bear on such cells, r²SCAN+rVV10 passed none and missed 1, as the members' records say."}, {"for": ["n = 1 in 16 formula units, Ti₁₄LaVO₃₂", "n = 1 in 8 formula units, Ti₆LaVO₁₆"], "about": "DFT in VASP at 0 K, in small ordered cells, from structures that the learned potential PET-MAD proposed. Each functional has its own relaxations. Of the checks against measurements that bear on such cells, r²SCAN+rVV10 passed none and missed 1, as the members' records say. A doped cell is one arrangement in one shape of cell, either of which can decide the sign of a change."}], "members": [{"member": "n = 0", "r²SCAN+rVV10": 57.3, "PBEsol": 62.6, "LDA": 53.1}, {"member": "n = 1 in 16 formula units, Ti₁₄LaVO₃₂", "note": "The field switches it in r²SCAN+rVV10 and PBEsol. Its own record lists a doubt.", "r²SCAN+rVV10": 116.0, "PBEsol": 86.5, "LDA": 90.8}, {"member": "n = 1 in 8 formula units, Ti₆LaVO₁₆", "note": "As the cell repeats, its added La and V atoms form endless sheets of sites under 4 Å apart. Its own record lists a doubt.", "r²SCAN+rVV10": 69.7, "PBEsol": 79.1, "LDA": 58.2}], "agreement": {"margin": 2.6, "all methods": {"on_each_member's_sign": {"agree": 3, "disagree": 0}, "on_each_pair's_order": {"agree": 3, "disagree": 0}}, "PBEsol against r²SCAN+rVV10": {"on_each_member's_sign": {"agree": 3, "disagree": 0}, "on_each_pair's_order": {"agree": 3, "disagree": 0}, "mean_difference": -4.93, "mean_absolute_difference_as_percent_of_the_mean_size": 18.2, "mean_absolute_difference_in_changes_between_members_as_percent_of_their_mean_size": 66.3}, "LDA against r²SCAN+rVV10": {"on_each_member's_sign": {"agree": 3, "disagree": 0}, "on_each_pair's_order": {"agree": 3, "disagree": 0}, "mean_difference": -13.6, "mean_absolute_difference_as_percent_of_the_mean_size": 16.8, "mean_absolute_difference_in_changes_between_members_as_percent_of_their_mean_size": 35.8}}}, {"quantity": "the gap, in eV", "methods_and_checks": [{"for": ["n = 0"], "about": "DFT in VASP at 0 K, in small ordered cells, from structures that the learned potential PET-MAD proposed. Each functional has its own relaxations, but for the hybrids and any G₀W₀, which are on the r²SCAN+rVV10 structures. Of the checks against measurements that bear on such cells, HSE06 passed 1 and missed none, as the members' records say."}, {"for": ["n = 1 in 16 formula units, Ti₁₄LaVO₃₂", "n = 1 in 8 formula units, Ti₆LaVO₁₆"], "about": "DFT in VASP at 0 K, in small ordered cells, from structures that the learned potential PET-MAD proposed. Each functional has its own relaxations, but for the hybrids and any G₀W₀, which are on the r²SCAN+rVV10 structures. Of the checks against measurements that bear on such cells, HSE06 passed 1 and missed none, as the members' records say. A doped cell is one arrangement in one shape of cell, either of which can decide the sign of a change."}], "members": [{"member": "n = 0", "r²SCAN+rVV10": 2.55, "PBEsol": 2.14, "LDA": 2.11, "HSE06": 3.69, "dielectric-dependent hybrid": 3.5, "G₀W₀": 3.91}, {"member": "n = 1 in 16 formula units, Ti₁₄LaVO₃₂", "note": "Its own record lists a doubt.", "r²SCAN+rVV10": 2.22, "PBEsol": 1.95, "LDA": 1.9, "HSE06": 3.45, "dielectric-dependent hybrid": 3.35}, {"member": "n = 1 in 8 formula units, Ti₆LaVO₁₆", "note": "As the cell repeats, its added La and V atoms form endless sheets of sites under 4 Å apart. Its own record lists a doubt.", "r²SCAN+rVV10": 2.26, "PBEsol": 1.98, "LDA": 1.86, "HSE06": 3.47, "dielectric-dependent hybrid": 3.48}], "agreement": {"margin": 0.02, "all methods": {"on_each_member's_sign": {"agree": 3, "disagree": 0}, "on_each_pair's_order": {"agree": 1, "disagree": 1, "too_close_to_tell": 1}}, "PBEsol against r²SCAN+rVV10": {"on_each_member's_sign": {"agree": 3, "disagree": 0}, "on_each_pair's_order": {"agree": 3, "disagree": 0}, "mean_difference": -0.32, "mean_absolute_difference_as_percent_of_the_mean_size": 13.7, "mean_absolute_difference_in_changes_between_members_as_percent_of_their_mean_size": 42.4}, "LDA against r²SCAN+rVV10": {"on_each_member's_sign": {"agree": 3, "disagree": 0}, "on_each_pair's_order": {"agree": 2, "disagree": 1}, "mean_difference": -0.387, "mean_absolute_difference_as_percent_of_the_mean_size": 16.5, "mean_absolute_difference_in_changes_between_members_as_percent_of_their_mean_size": 36.4}, "HSE06 against r²SCAN+rVV10": {"on_each_member's_sign": {"agree": 3, "disagree": 0}, "on_each_pair's_order": {"agree": 2, "disagree": 0, "too_close_to_tell": 1}, "mean_difference": 1.19, "mean_absolute_difference_as_percent_of_the_mean_size": 50.9, "mean_absolute_difference_in_changes_between_members_as_percent_of_their_mean_size": 27.3}, "dielectric-dependent hybrid against r²SCAN+rVV10": {"on_each_member's_sign": {"agree": 3, "disagree": 0}, "on_each_pair's_order": {"agree": 2, "disagree": 0, "too_close_to_tell": 1}, "mean_difference": 1.1, "mean_absolute_difference_as_percent_of_the_mean_size": 46.9, "mean_absolute_difference_in_changes_between_members_as_percent_of_their_mean_size": 81.8}}}]}